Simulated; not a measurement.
{"material": "Imma BaAg₂(011) on R32 Ni₃S₂(21-31)", "family": "joints between two conductors", "design": {"substrate": "Ni3S2", "film": "BaAg2", "fit": 1}, "method": "One abrupt interface between two stoichiometric slabs in vacuum, at 0 K, with the film strained to the substrate. Indices are on the axes of each space group's standard setting. Each crystal was relaxed beforehand in r²SCAN+rVV10 in VASP. The learned potential PET-MAD ranked its faces and endings, and with D3 chose the arrangement, and but for magnetic metals and some other magnets set the film's thinning and inner displacements and each slab's far face, which DFT holds as they are. r²SCAN+rVV10 in our DFT code (PAW, 480 eV, dipole correction) relaxed up to 6 Å on each side of the interface, and the same atoms of each slab alone, for up to three pairs of endings. The values are those of the pair with the highest work of separation less the cost of its two cuts, which is the potential's less what the bare slabs gain in DFT.", "check_against_measurements": {"summary": "The works were compared with published values for 30 pairs. The 6 pairs of solid elements, whose values rest on estimated surface energies, were 0.27 J/m² off (root mean square), but the 24 of a metal on a carbide, nitride or boride, mostly measured as liquid drops and then raised by 28% (the median by which the solid metals' calculated surface energies exceed their liquids' measured surface tensions), were 1.3 J/m² too high on average, and their differences hardly beat predicting none (1.15 against 1.26 J/m²). The work functions of 41 faces, nearly all of elements, were 0.31 eV off, and 0.11 eV too low on average. Works between other compounds, and the distance, are unchecked. About a fifth of the library was added after this comparison: most of its magnets, ordered alloys and semimetals, every crystal of over 24 atoms, and those with Pr, Nd or a noble gas.", "properties": {"work of separation": {"bar": "missed, with an error in a change of 1.18 J/m², against a bar of 0.45 and 1.44 for predicting no change", "least_change_taken_as_resolved": "1.45 J/m²"}, "contact potential": {"bar": "missed, with an error in a change of 0.41 eV, against a bar of 0.30 and 0.82 for predicting no change", "least_change_taken_as_resolved": "0.45 eV"}}}, "warnings": ["Nothing tests how far the two crystals would react in time, or whether this interface could be grown. Other faces, endings or oxygen contents can give very different values."], "substrate": {"formula": "Ni3S2", "space_group": "R32", "lattice_lengths_A": [5.659, 5.659, 7.032], "face": "(21-31)", "cells_in_the_ending": 1, "outer_planes_before_relaxing": "S, Ni₂S at 0.9 Å, Ni at 1.4 Å, S at 1.8 Å", "on_the_relaxed_bare_face": "each element's outermost atom lies at a depth of 0.0 Å for S and 0.8 Å for Ni", "bare_work_function_eV": 5.32}, "film": {"formula": "BaAg2", "space_group": "Imma", "lattice_lengths_A": [4.95, 7.989, 8.359], "face": "(011)", "cells_in_the_ending": 1, "outer_planes_before_relaxing": "BaAg, Ag at 1.1 Å, Ag at 2.3 Å", "on_the_relaxed_bare_face": "each element's outermost atom lies at a depth of 0.0 Å for Ba and 0.5 Å for Ag", "note": "The lattice lengths are the unstrained crystal's, and the bare levels the strained film's.", "bare_work_function_eV": 2.31}, "fit": "4 cells of BaAg₂(011) on 3 of Ni₃S₂(21-31), with [100] along [2-312], in 108.9 Å² and 153 atoms; the film is strained by −0.6% and −4.3% in the plane and +2.4% along its normal", "values": {"work_of_separation_J_per_m2": 1.38, "shortest_distance_across_A": 2.65, "contact_potential_eV": -3.0}, "standard_errors": {}, "definitions": {"work_of_separation_J_per_m2": "The energy to part the interface into two relaxed slabs, with the film still strained.", "shortest_distance_across_A": "The shortest distance between an atom of the substrate and one of the film.", "contact_potential_eV": "The film's work function less the substrate's, on the bare faces that join."}, "search": ["the learned potential PET-MAD, with D3's dispersion, relaxed 32 placings, and has a work of separation of 1.40 J/m² for this one", "Ni₃S₂ ends, before relaxing and in one cell of its face, in S, Ni₂S at 0.9 Å, Ni at 1.4 Å, S at 1.8 Å", "BaAg₂ ends, before relaxing and in one cell of its face, in BaAg, Ag at 1.1 Å, Ag at 2.3 Å"], "other_endings": [], "bonding": "shortest distance across 2.65 Å (Ag–S, the film's atom first); contacts within 1.17 times their covalent radii and 0.7 Å of both atoms' shortest: Ag–S 1.8 per nm² at 2.65–2.68 Å, Ba–Ni 6.4 per nm² at 2.77–3.62 Å, Ba–S 9.2 per nm² at 2.86–3.39 Å, Ag–Ni 2.8 per nm² at 2.88–3.14 Å", "structure": {"cell_A": [[-3.904, 9.026, 0.0], [-12.064, 0.0, 0.0], [0.0, 0.0, 38.4]], "symbols": "Ni Ni S Ni S Ni Ni S Ni S Ni Ni S Ni S Ni Ni S Ni S Ni Ni S Ni S Ni Ni S Ni S Ni Ni S Ni S Ni Ni S Ni S Ni Ni S Ni S Ni Ni S Ni S Ni Ni S Ni S Ni Ni S Ni S Ni Ni S Ni S Ni Ni S Ni S Ni Ni S Ni S Ni Ni S Ni S Ni Ni S Ni S Ni Ni S Ni S Ni Ni S Ni S Ni Ni S Ni S Ni Ni S Ni S Ba Ag Ag Ag Ag Ba Ba Ag Ag Ag Ag Ba Ba Ag Ag Ag Ag Ba Ba Ag Ag Ag Ag Ba Ba Ag Ag Ag Ag Ba Ba Ag Ag Ag Ag Ba Ba Ag Ag Ag Ag Ba Ba Ag Ag Ag Ag Ba", "substrate_atoms": 105, "positions_from_the_learned_potential_A": [[-4.96, 7.12, 8.33], [-6.96, 5.58, 8.37], [-6.96, 7.57, 7.49], [-7.9, 3.19, 8.97], [-4.99, 4.95, 8.94], [-5.02, 0.73, 9.33], [-6.94, 8.29, 9.59], [-7.0, 1.49, 9.7], [-8.01, 6.25, 10.55], [-5.08, 8.02, 10.72], [-4.94, 4.12, 11.1], [-6.93, 2.73, 11.54], [-6.86, 4.92, 11.72], [-7.97, 0.54, 11.59], [-4.94, 2.31, 12.48], [-4.92, 7.72, 12.92], [-6.91, 6.33, 13.37], [-6.92, 8.59, 13.39], [-7.96, 4.1, 13.41], [-4.91, 5.91, 14.27], [-4.98, 2.28, 14.73], [-6.99, 0.9, 15.18], [-6.99, 3.14, 15.19], [-7.93, 7.71, 15.18], [-4.99, 0.48, 16.08], [-4.98, 5.85, 16.46], [-6.98, 4.5, 16.96], [-6.94, 6.76, 16.89], [-8.0, 2.25, 17.05], [-4.97, 4.1, 17.92], [-5.09, 0.43, 18.34], [-6.98, 8.1, 18.77], [-7.07, 1.31, 18.87], [-8.1, 5.94, 18.55], [-5.0, 7.64, 19.62], [-13.0, 7.12, 8.33], [-2.94, 5.58, 8.37], [-15.0, 7.57, 7.49], [-3.88, 3.19, 8.97], [-13.03, 4.95, 8.94], [-1.0, 0.73, 9.33], [-14.98, 8.29, 9.59], [-2.98, 1.49, 9.7], [-3.99, 6.25, 10.55], [-13.13, 8.02, 10.72], [-12.98, 4.12, 11.1], [-2.91, 2.73, 11.54], [-2.84, 4.92, 11.72], [-3.95, 0.54, 11.59], [-12.98, 2.31, 12.48], [-12.96, 7.72, 12.92], [-2.89, 6.33, 13.37], [-14.96, 8.59, 13.39], [-3.94, 4.1, 13.41], [-12.97, 5.92, 14.26], [-13.04, 2.29, 14.72], [-2.96, 0.91, 15.18], [-2.98, 3.15, 15.23], [-3.91, 7.69, 15.2], [-0.98, 0.49, 16.07], [-13.03, 5.88, 16.45], [-2.95, 4.5, 17.07], [-2.97, 6.72, 16.95], [-3.98, 2.25, 17.07], [-12.96, 4.13, 17.86], [-1.09, 0.48, 18.37], [-15.02, 8.07, 18.7], [-3.11, 1.3, 18.92], [-4.1, 5.89, 18.79], [-13.05, 7.6, 19.68], [-8.98, 7.12, 8.33], [-10.98, 5.58, 8.37], [-10.98, 7.57, 7.49], [-11.92, 3.19, 8.97], [-9.01, 4.95, 8.94], [-9.04, 0.73, 9.33], [-10.96, 8.29, 9.59], [-11.02, 1.49, 9.7], [-12.03, 6.25, 10.55], [-9.1, 8.02, 10.72], [-8.96, 4.12, 11.1], [-10.95, 2.73, 11.54], [-10.88, 4.92, 11.72], [-11.99, 0.54, 11.59], [-8.96, 2.31, 12.48], [-8.94, 7.72, 12.92], [-10.93, 6.33, 13.37], [-10.94, 8.59, 13.39], [-11.99, 4.1, 13.41], [-8.94, 5.91, 14.22], [-9.01, 2.28, 14.73], [-11.01, 0.9, 15.17], [-11.02, 3.15, 15.18], [-11.96, 7.71, 15.19], [-9.01, 0.49, 16.09], [-9.03, 5.86, 16.36], [-10.98, 4.52, 16.96], [-10.99, 6.77, 16.92], [-12.04, 2.27, 16.99], [-8.99, 4.1, 17.82], [-9.11, 0.44, 18.41], [-10.99, 8.1, 18.85], [-11.11, 1.31, 18.73], [-12.04, 5.95, 18.7], [-9.0, 7.51, 19.57], [-10.91, 3.22, 30.91], [-1.89, 1.85, 30.43], [-12.01, 0.02, 29.77], [-9.76, 1.03, 28.44], [-9.79, 3.7, 27.46], [-12.8, 2.35, 27.32], [-9.68, 1.05, 25.03], [-4.53, 8.73, 24.82], [-12.69, 2.47, 23.79], [-10.41, 3.67, 22.51], [-8.53, 1.69, 22.11], [-11.4, 0.28, 21.54], [-4.88, 3.22, 30.91], [-7.92, 1.85, 30.43], [-5.98, 0.02, 29.77], [-3.73, 1.03, 28.44], [-3.75, 3.7, 27.46], [-6.77, 2.35, 27.32], [-3.63, 1.02, 25.0], [-10.59, 8.71, 24.78], [-6.6, 2.51, 23.93], [-4.26, 3.54, 22.73], [-2.46, 1.52, 21.89], [-5.48, 0.54, 21.53], [-12.86, 7.73, 30.91], [-3.84, 6.37, 30.43], [-13.96, 4.53, 29.77], [-11.72, 5.54, 28.44], [-11.74, 8.21, 27.46], [-14.76, 6.87, 27.32], [-11.66, 5.6, 24.85], [-2.58, 4.22, 24.94], [-14.7, 6.8, 23.74], [-12.32, 7.89, 22.53], [-10.56, 6.07, 21.2], [-13.69, 4.53, 20.86], [-6.83, 7.73, 30.91], [-9.87, 6.37, 30.43], [-7.93, 4.53, 29.77], [-5.68, 5.54, 28.44], [-5.71, 8.21, 27.46], [-8.72, 6.87, 27.32], [-5.67, 5.61, 24.92], [-8.67, 4.22, 24.83], [-8.82, 6.73, 23.5], [-6.4, 7.85, 22.63], [-4.47, 6.04, 21.66], [-7.08, 4.26, 20.54]], "relaxed_positions_A": [[-4.96, 7.12, 8.33], [-6.96, 5.58, 8.37], [-6.96, 7.57, 7.49], [-7.9, 3.19, 8.97], [-4.99, 4.95, 8.94], [-5.02, 0.73, 9.33], [-6.94, 8.29, 9.59], [-7.0, 1.49, 9.7], [-8.01, 6.25, 10.55], [-5.08, 8.02, 10.72], [-4.94, 4.12, 11.1], [-6.93, 2.73, 11.54], [-6.86, 4.92, 11.72], [-7.97, 0.54, 11.59], [-4.94, 2.31, 12.48], [-4.92, 7.72, 12.92], [-6.91, 6.33, 13.37], [-6.92, 8.59, 13.39], [-7.96, 4.1, 13.41], [-4.92, 5.91, 14.27], [-4.99, 2.29, 14.74], [-6.99, 0.89, 15.18], [-6.99, 3.14, 15.21], [-7.93, 7.7, 15.19], [-4.99, 0.49, 16.09], [-4.96, 5.86, 16.47], [-6.96, 4.52, 16.96], [-6.92, 6.76, 16.9], [-8.0, 2.26, 17.05], [-4.95, 4.11, 17.94], [-5.07, 0.43, 18.36], [-6.97, 8.1, 18.8], [-7.06, 1.32, 18.87], [-8.1, 5.95, 18.55], [-4.98, 7.66, 19.63], [-13.0, 7.12, 8.33], [-2.94, 5.58, 8.37], [-15.0, 7.57, 7.49], [-3.88, 3.19, 8.97], [-13.03, 4.95, 8.94], [-1.0, 0.73, 9.33], [-14.98, 8.29, 9.59], [-2.98, 1.49, 9.7], [-3.99, 6.25, 10.55], [-13.13, 8.02, 10.72], [-12.98, 4.12, 11.1], [-2.91, 2.73, 11.54], [-2.84, 4.92, 11.72], [-3.95, 0.54, 11.59], [-12.98, 2.31, 12.48], [-12.96, 7.72, 12.92], [-2.89, 6.33, 13.37], [-14.96, 8.59, 13.39], [-3.94, 4.1, 13.41], [-12.97, 5.91, 14.27], [-13.05, 2.29, 14.72], [-2.97, 0.9, 15.18], [-2.99, 3.15, 15.25], [-3.92, 7.69, 15.2], [-0.98, 0.5, 16.08], [-13.03, 5.89, 16.45], [-2.94, 4.51, 17.07], [-2.95, 6.73, 16.96], [-3.98, 2.25, 17.07], [-12.95, 4.15, 17.89], [-1.07, 0.48, 18.37], [-15.01, 8.08, 18.71], [-3.1, 1.3, 18.92], [-4.1, 5.89, 18.81], [-13.03, 7.63, 19.69], [-8.98, 7.12, 8.33], [-10.98, 5.58, 8.37], [-10.98, 7.57, 7.49], [-11.92, 3.19, 8.97], [-9.01, 4.95, 8.94], [-9.04, 0.73, 9.33], [-10.96, 8.29, 9.59], [-11.02, 1.49, 9.7], [-12.03, 6.25, 10.55], [-9.1, 8.02, 10.72], [-8.96, 4.12, 11.1], [-10.95, 2.73, 11.54], [-10.88, 4.92, 11.72], [-11.99, 0.54, 11.59], [-8.96, 2.31, 12.48], [-8.94, 7.72, 12.92], [-10.93, 6.33, 13.37], [-10.94, 8.59, 13.39], [-11.99, 4.1, 13.41], [-8.95, 5.91, 14.23], [-9.01, 2.28, 14.73], [-11.01, 0.89, 15.17], [-11.02, 3.14, 15.2], [-11.97, 7.7, 15.2], [-9.01, 0.5, 16.11], [-9.03, 5.87, 16.36], [-10.98, 4.53, 16.97], [-10.98, 6.77, 16.93], [-12.03, 2.27, 16.99], [-8.99, 4.11, 17.83], [-9.09, 0.46, 18.43], [-10.99, 8.11, 18.86], [-11.11, 1.31, 18.74], [-12.03, 5.97, 18.71], [-8.98, 7.52, 19.58], [-10.91, 3.23, 30.95], [-1.89, 1.87, 30.46], [-12.01, 0.03, 29.8], [-9.77, 1.04, 28.48], [-9.79, 3.71, 27.5], [-12.81, 2.37, 27.35], [-9.67, 1.05, 25.02], [-4.52, 8.74, 24.84], [-12.7, 2.47, 23.78], [-10.38, 3.67, 22.54], [-8.51, 1.68, 22.08], [-11.4, 0.29, 21.54], [-4.88, 3.23, 30.95], [-7.92, 1.87, 30.46], [-5.98, 0.03, 29.8], [-3.73, 1.04, 28.48], [-3.76, 3.71, 27.5], [-6.77, 2.37, 27.35], [-3.62, 0.99, 24.99], [-10.58, 8.71, 24.8], [-6.62, 2.5, 23.94], [-4.27, 3.52, 22.75], [-2.47, 1.53, 21.85], [-5.49, 0.54, 21.53], [-12.87, 7.74, 30.95], [-3.84, 6.38, 30.46], [-13.97, 4.54, 29.8], [-11.72, 5.55, 28.48], [-11.74, 8.23, 27.5], [-14.76, 6.88, 27.35], [-11.66, 5.6, 24.87], [-2.59, 4.21, 24.95], [-14.7, 6.79, 23.74], [-12.33, 7.88, 22.52], [-10.55, 6.08, 21.21], [-13.67, 4.55, 20.87], [-6.83, 7.74, 30.95], [-9.87, 6.38, 30.46], [-7.93, 4.54, 29.8], [-5.69, 5.55, 28.48], [-5.71, 8.23, 27.5], [-8.73, 6.88, 27.35], [-5.66, 5.62, 24.91], [-8.67, 4.22, 24.86], [-8.81, 6.73, 23.48], [-6.4, 7.87, 22.57], [-4.46, 6.04, 21.66], [-7.07, 4.29, 20.52]], "largest_force_eV_per_A": 0.021}, "run_times": ["structure search with the learned potential PET-MAD and D3 (153 atoms): 304 s on 16 vCPUs (AMD EPYC).", "r²SCAN+rVV10 relaxation of a slab in our DFT code, 2 runs (105 to 153 atoms): 170 to 345 s each on 16 vCPUs (Intel Xeon).", "r²SCAN+rVV10 single point of a slab in our DFT code (153 atoms): 352 s on 60 vCPUs (Intel Xeon).", "r²SCAN+rVV10 single point of a slab in our DFT code (105 atoms): 171 s on 16 vCPUs (Intel Xeon).", "r²SCAN+rVV10 relaxation of a slab in our DFT code (48 atoms): 136 s on 16 vCPUs (Intel Xeon).", "r²SCAN+rVV10 single point of a slab in our DFT code (48 atoms): 440 s on 16 vCPUs (Intel Xeon)."]}